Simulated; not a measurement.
{"formula": "Ta2PdS6", "space_group": "C2/m", "property": "point defect", "of": {"defect": "Ta vacancy"}, "method": {"name": "r²SCAN+rVV10 supercell at one k-point, searched from several starting structures in PBEsol, corrected for its size, and set against HSE06's band edges", "program": "VASP 6.6.1, with our DFT code for the band edges and the permittivity, and pydefect 0.10.1 for the correction", "known_error": "This sort of defect wasn't checked systematically, but donors' levels deeper than 0.1 eV were 0.4 eV from measured ones on average, and anion vacancies' 0.6 eV; formation energies were 0.5 eV off for Schottky and Frenkel pairs, nearly all in halides, and a like calculation of neutral oxygen vacancies was 0.8 eV off; those tests had no host whose gap r²SCAN closes."}, "notes": ["Charges from +3 to −5 were calculated, in a supercell of 54 atoms whose images lie 9.8 Å apart. There, at one mean-value k-point, away from Γ, VASP relaxed 68 defect structures with PBEsol, and then, with r²SCAN+rVV10, the best at each charge that the defect held. A relaxation stops, often at its first step in the second functional, once it is predicted to gain under 4 meV more in the first or 8 meV in the second, and that gain is counted. One that runs out of steps may have up to 50 meV left. The size correction (after Kumagai and Oba) uses a static permittivity of 6 to 62 by axis, from our DFT code's perturbation theory with r²SCAN. That functional gives this crystal next to no gap, so the permittivity is a rough one, from a coarse k-mesh that avoids the points of high symmetry, and with the response to a field in HSE06.", "At a charge of −3 or above, the vacancy's holes can bond the anions around it in many ways. So further starting structures brought those anions together, or moved one towards the empty site. The most promising new structures, if any, were also relaxed in r²SCAN+rVV10, and count where it finds them clearly lower. A still lower one isn't ruled out.", "The values leave out spin–orbit coupling."], "caution": "Some of these results are doubtful; see the notes after them.", "structure": {"cell": {"a": 11.893, "b": 3.278, "c": 9.992, "beta": 115.71}, "sites": [["Pd", "2a", 0, 0, 0], ["Ta", "4i", 0.3151, 0, 0.7059], ["S", "4i", 0.0128, 0, 0.241], ["S", "4i", 0.2172, 0, 0.1277], ["S", "4i", 0.3397, 0, 0.4592]], "relaxed_in": "r²SCAN+rVV10", "starting_structure": "a measured one from the Crystallography Open Database"}, "values": {"host_band_gap_eV": 0.3, "stable_charges": [1, 0, -1], "transition_levels": [{"charges": "+1/0", "above_valence_band_eV": 0.12, "below_conduction_band_eV": 0.18}, {"charges": "0/-1", "above_valence_band_eV": 0.14, "below_conduction_band_eV": 0.16}], "formation_energy_with_fermi_level_at_valence_band_top_eV": {"+3": 3.31, "+2": 3.3, "+1": 2.88, "0": 3.01, "-1": 3.15, "-2": 4.12, "-3": 4.74}, "formation_energy_with_fermi_level_in_mid_gap_eV": 3.0, "growth_for_these_energies": {"favours_the_defect": "most", "chemical_potentials_from_elements_at_0_K_eV": {"Ta": -3.91}, "in_equilibrium_with": ["elemental S", "solid PdS₂ from the Materials Project"]}, "opposite_growth": {"chemical_potentials_from_elements_at_0_K_eV": {"Ta": -2.53}, "in_equilibrium_with": ["solid Ta₂₇S₅₀ from the Materials Project", "solid Pd₉Ta₂₀S₅₀ from the Materials Project"], "adds_to_formation_energy_eV": 1.37}, "unpaired_electrons": {"+1": 0, "0": 1, "-1": 0}}, "ground_state": {"method": "r²SCAN+rVV10", "program": "our DFT code", "energy_above_hull_meV_per_atom": 0, "magnetic_order": "none"}, "notes_on_the_results": {"notes": ["Aligned by the mean electrostatic potential, HSE06's valence-band top lies 0.30 eV below r²SCAN+rVV10's, and its conduction-band bottom 0.09 eV above r²SCAN+rVV10's, whose bands overlap by 0.08 eV with the supercell's settings. Since its bands meet or nearly do, r²SCAN+rVV10's edges needn't be the same states as HSE06's, so whatever rests on them is rough. Unless it is said below, a deep level stays put while those edges move, so its depth changes by that edge's shift.", "At a charge of −1, its 7 nearest S (at first 2.48 to 2.60 Å away) move by up to 0.5 Å outwards and 0.8 Å inwards, and 4 atoms have between them formed 2 S–S bonds of 2.04 to 2.09 Å. At a charge of 0, with one unpaired electron and 52% of the atoms' spin on one S, its 7 nearest S (at first 2.48 to 2.60 Å away) move by up to 0.4 Å outwards and 0.7 Å inwards, and 4 atoms have between them formed 2 S–S bonds of 2.04 to 2.08 Å. At a charge of +1, one S atom nearby moves 1.3 Å, and then has 1 S at 2.04 Å and 1 Ta at 2.34 Å, while 3 other S atoms move 0.6 to 0.9 Å, and 6 atoms have between them formed 3 S–S bonds of 2.04 to 2.18 Å.", "At a charge of +3 it or the atoms near it can rearrange, but the best such structure that was found misses being stable by 0.43 eV where it comes nearest: one S atom nearby moves 2.9 Å, into the empty site, and then has 3 S at 2.12 to 2.15 Å, and 6 atoms have between them formed 4 S–S bonds of 2.06 to 2.15 Å.", "At a charge of +2 and −3, where it isn't stable, the last carriers may be the band's own, which only so small a cell holds near the defect. The level (+1/0) lies inside r²SCAN's own valence band, and would leave the gap if it moved with that edge to HSE06's. The charge 0 is stable by only 0.01 eV, which is within this method's error, so it may not be stable at all. Only the nearest neighbours are listed, so longer bonds may be left out.", "The remaining notes are on the crystal's structure and ground state.", "The ground state's bands, in r²SCAN+rVV10, touch or overlap only slightly, and that functional can close a real gap."]}, "run_times": {"this_property": ["Our DFT code, r²SCAN single point (9 atoms, 54 k-points): 6 s on 4 vCPUs (AMD EPYC).", "Our DFT code, r²SCAN single point (9 atoms, 525 k-points): 9 s on 16 vCPUs (AMD EPYC).", "Our DFT code, r²SCAN single point with band energies, 3 runs (9 atoms, 288 k-points): from 7 s (bands at 63 k-points) to 29 s (bands at 1,215 k-points) on 16 vCPUs, summing to 50 s.", "Our DFT code, r²SCAN single point with band energies (9 atoms, 288 k-points, bands at 25 k-points): 15 s on 4 vCPUs (AMD EPYC).", "Our DFT code, HSE06 single point with band energies, 3 runs (9 atoms, 108 k-points): from 2.1 min (bands at 6 k-points) to 2.4 min (bands at 11 k-points) on 16 vCPUs (AMD EPYC), summing to 6.8 min.", "Our DFT code, HSE06 single point (9 atoms, 108 k-points): 93 s on 16 vCPUs (AMD EPYC).", "Our DFT code, r²SCAN single point with band energies (9 atoms, 108 k-points, bands at 4 k-points): 9 s on 4 vCPUs (AMD EPYC).", "Our DFT code, r²SCAN DFPT permittivity and Born charges with their ground state, stopped by an error (9 atoms, 54 k-points): 68 s on 16 vCPUs (AMD EPYC).", "Our DFT code, HSE06 DFPT permittivity and Born charges with their ground state (9 atoms, 54 k-points): 29 min on 16 vCPUs (AMD EPYC).", "Our DFT code, r²SCAN DFPT Γ-point phonons with their ground state (9 atoms, 54 k-points): 3.5 min on 16 vCPUs (AMD EPYC).", "pydefect, finite-size charge corrections, 93 runs: 2 to 5 s each on 4 vCPUs (AMD EPYC), summing to 4.5 min.", "Its runs, timed or not, include those on the perfect crystal, and any on an element, but not those behind its hull of competing phases."]}}